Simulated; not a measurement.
{"formula": "Sr2SnBiAs", "space_group": "P2_1/m", "property": "relaxed structure and formation energy", "method": {"name": "r²SCAN+rVV10", "program": "dft"}, "notes": ["The values with spin–orbit coupling rest on a further run, with no atom moved. All the others leave it out.", "The hull is built from a list of measured and predicted phases of these elements, in the same method. Most of those were relaxed by a learned potential and then loosely by DFT, which in a few left the potential's cell as it was.", "Without spin–orbit coupling, which lowers free atoms of Tl, Pb, Bi and Po, the cohesive energy is too high.", "A label such as Sr1 counts that element's sites, in the structure's order.", "Our list of phases has no other structure of this formula, so none was compared.", "Its two gaps alone don't show whether spin–orbit coupling has inverted the bands.", "Without spin–orbit coupling, the gap in r²SCAN+rVV10 of a compound of Pb, Bi or Po can be far wider than the real one, as it is in PbTe and Bi₂Te₃.", "With spin–orbit coupling a gap in r²SCAN+rVV10 is usually too narrow, unless the bands are inverted, so it needn't be nearer the real one than the gap without."], "caution": "Some of these results are doubtful; see the notes after them.", "structure": {"cell": {"a": 7.134, "b": 4.549, "c": 11.144, "beta": 105.68}, "sites": [["Sr", "2e", 0.1338, 0.25, 0.3718], ["Sr", "2e", 0.7739, 0.25, 0.0164], ["Sn", "2e", 0.3473, 0.25, 0.7788], ["Bi", "2e", 0.6383, 0.25, 0.3909], ["As", "2e", 0.9908, 0.25, 0.8195]], "relaxed_in": "r²SCAN+rVV10", "before_relaxation": {"source": "a calculated one from the Alexandria database", "space_group": "P2_1/m", "cell": {"a": 7.192, "b": 4.609, "c": 11.191, "beta": 104.63}, "sites": [["Sr", "2e", 0.1228, 0.25, 0.3687], ["Sr", "2e", 0.7741, 0.25, 0.0179], ["Sn", "2e", 0.3551, 0.25, 0.7766], ["Bi", "2e", 0.63, 0.25, 0.396], ["As", "2e", 0.9962, 0.25, 0.8204]]}}, "values": {"formation_energy_eV_per_atom": -0.899, "energy_above_hull_meV_per_atom": 54, "cohesive_energy_eV_per_atom": 3.49, "band_gap_eV": 0.28, "gap_is_direct": false, "least_direct_gap_eV": 0.65, "density_g_per_cm3": 5.51, "volume_Å3_per_atom": 34.82, "magnetic_order": "none", "formation_energy_with_spin_orbit_eV_per_atom": -0.894, "band_gap_with_spin_orbit_eV": 0.12, "least_direct_gap_with_spin_orbit_eV": 0.53, "dimensions_of_bonding": 3, "is_polar": false, "nearest_neighbours_Å": {"Sn–As": 2.7, "Sn–Bi": 2.98, "Sr–As": 3.01}, "neighbours": {"Sr1": "2 As at 3.08 Å (95° apart) and 4 Bi (2 at 3.53, 1 at 3.55 and 1 at 3.60 Å)", "Sr2": "3 As (1 at 3.01 and 2 at 3.11 Å) and 3 Sn (1 at 3.45 and 2 at 3.49 Å)", "Sn": "1 As at 2.70 Å, 2 Bi at 2.98 Å and 3 Sr (1 at 3.45 and 2 at 3.49 Å)", "Bi": "2 Sn at 2.98 Å (100° apart) and 4 Sr (2 at 3.53, 1 at 3.55 and 1 at 3.60 Å)", "As": "1 Sn at 2.70 Å and 5 Sr (1 at 3.01, 2 at 3.08 and 2 at 3.11 Å) [AsSnSr₅ octahedron, angles 73 to 113°]"}, "lowest_mixture_of_other_formulas": [{"formula": "SrSnAs", "space_group": "P4/nmm", "share_of_atoms": 0.6, "formation_energy_eV_per_atom": -0.907, "structure_is_by_analogy": true}, {"formula": "Sr11Bi10", "space_group": "I4/mmm", "share_of_atoms": 0.323, "formation_energy_eV_per_atom": -1.06, "structure_is_from": "the Materials Project"}, {"formula": "Sr2Bi3", "space_group": "Pnna", "share_of_atoms": 0.077, "formation_energy_eV_per_atom": -0.855, "structure_is_from": "the Materials Project"}], "energy_above_that_mixture_meV_per_atom": 54}, "notes_on_the_results": {"notes": ["DFT reaches this structure both by itself and after a learned potential has taken the relaxation's first steps. No distortion of lower symmetry was looked for, except any that an order of spins or orbitals brings, so the crystal may be unstable against one.", "With a gap as narrow as this crystal's, r²SCAN+rVV10 can put the wrong valley lowest, as it does in Ge.", "Through its 2 As, Sr1 shares an edge with 1 Sr, and corners with 6 Sr (Sr–As–Sr 95 to 163°). Through its 3 As, Sr2 shares edges with 3 Sr, and corners with 6 Sr (Sr–As–Sr 94 to 163°). That count leaves out Sn and Bi.", "The formation energy is relative to fcc Sr (ferromagnetic in r²SCAN+rVV10, unlike the real metal; the moments lower that metal by about 8 meV per Sr atom), grey Sn, rhombohedral Bi and grey As.", "No moments survive from a start with parallel spins.", "The band gap is indirect, from Γ to the zone-boundary point k = (0.5, 0, 0). The least direct gap lies at a point near k = (0.34, 0, −0.03). Here k is in the reciprocal axes of the conventional cell."], "on_the_method": {"known_error": "On compounds with a large volume per atom in our tests, it missed measured formation enthalpies by 0.06 eV per atom and volumes by 1.7% on average. Its competing phases and elements may have used any of our builds. Put on one zero, their energies agreed within 0.13 meV per atom in nine of ten, but about one magnetic run in fifty ended in another state."}}, "run_times": {"relaxation_and_ground_state": ["The learned potential PET-MAD, first guess at the structure, which DFT may not use (10 atoms): 14 s on 4 vCPUs (AMD EPYC).", "r²SCAN+rVV10 single point, 3 runs (10 atoms, 36 k-points): from 16 s to 33 s (spin-polarised) on 4 vCPUs (Intel Xeon), summing to 74 s.", "r²SCAN+rVV10 single point (10 atoms, 120 k-points): 5 s on 16 vCPUs (AMD EPYC).", "r²SCAN+rVV10 relaxation, 2 runs (10 atoms): 12 s (48 k-points, 7 steps) and 13 s (36 k-points, 6 steps) on 16 vCPUs.", "r²SCAN+rVV10 single point with band energies, 2 runs (10 atoms, 72 k-points): 11 s (bands at 134 k-points) and 12 s (bands at 32 k-points) on 16 vCPUs (AMD EPYC).", "r²SCAN+rVV10 single point with band energies (10 atoms, 72 k-points, bands at 11 k-points): 24 s on 4 vCPUs (Intel Xeon).", "r²SCAN+rVV10+SOC single point with band energies, 2 runs (10 atoms, 36 k-points): 11 s (with a search for the band edges over many further k-points) and 12 s (bands at 15 k-points) on 16 vCPUs (AMD EPYC).", "Together these used 28 vCPU-minutes."]}}